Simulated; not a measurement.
{"formula": "La10Ga3Ge3", "space_group": "P-62m", "property": "Bader charges", "method": {"name": "r²SCAN, with Bader's analysis of an all-electron density by linearised augmented plane waves (LAPW), on the structure that was relaxed by PAW", "program": "The DFT code, after a first analysis in the DFT code", "known_error": "LAPW is used since a first analysis by PAW showed a very flat density between the atoms. There a small change of the density can create, remove or multiply the electrons outside the atoms, and the DFT code warns that even a small error or strain can change an atom's charge by over 1 e. We give no figure for LAPW's own error, and these values are for one functional, one volume and one k-mesh, and for its default basis. A larger basis can still change or remove a faint maximum."}, "notes": ["Sites are numbered by element in the order of the structure's list, and are given only where an element's atoms differ by 0.05 e or more.", "A Bader charge is not an oxidation state: in a salt it's usually smaller, and in an alloy it also counts how the atoms share the space.", "Our own script averages the atoms' charges, and gives any maximum of the density on a bond between two like atoms of a non-metal or metalloid to those atoms.", "Electrons between the atoms, as in an electride, count as an atom's unless the density has a maximum there."], "caution": "The crystal's structure or ground state is in some doubt; see the notes after the results.", "structure": {"cell": {"a": 8.966, "c": 7.18}, "sites": [["La", "3f", 0.2416, 0, 0], ["La", "3g", 0.7501, 0, 0.5], ["La", "4h", "1/3", "2/3", 0.2493], ["Ga", "3f", 0.5958, 0, 0], ["Ge", "3g", 0.3936, 0, 0.5]], "relaxed_in": "r²SCAN", "starting_structure": "a calculated one from the Alexandria database"}, "values": {"mean_charges_e": {"La": 1.12, "Ga": -1.81, "Ge": -1.92}, "charges_of_unlike_sites_e": {"La1": 0.92, "La2": 1.13, "La3": 1.26}, "mean_basin_volumes_Å3": {"La": 28.5, "Ga": 35.3, "Ge": 36.3}}, "ground_state": {"method": "r²SCAN", "program": "dft", "energy_above_hull_meV_per_atom": 56, "magnetic_order": "ferromagnetic", "kind_of_order_is_decided_in_this_method": false}, "notes_on_the_results": {"notes": ["LAPW finds no maxima of the density that belong to no atom, but a small change of the density could create some.", "A run by PAW on the same build, with a cutoff of 700 eV, has no electrons outside the atoms, and the same charges within 0.05 e.", "The LAPW run was spin-polarised, and its cell of 16 atoms ended with an absolute magnetisation of 0.79 μB, for the first analysis's 0.78. Its warning lost_moment compares with the moments that it began with.", "The remaining notes are on the crystal's structure and ground state.", "The magnetic order is undecided, since a rougher run with opposed spins, which are slight within the atomic spheres, ended near or below parallel spins and wasn't followed up. DFT often gives a metal weak moments that the real one lacks, so this one's may not be real."]}, "run_times": {"this_property": ["r²SCAN single point with Bader charges (16 atoms, 252 k-points, spin-polarised): 64 s on 16 vCPUs (AMD EPYC).", "r²SCAN all-electron LAPW single point with Bader charges (16 atoms, 252 k-points, spin-polarised): 15 min on 16 vCPUs (Intel Xeon).", "r²SCAN single point with Bader charges (16 atoms, 252 k-points, spin-polarised, 700 eV cutoff): 3.3 min on 16 vCPUs (Intel Xeon).", "Together these used 5.3 vCPU-hours."]}}